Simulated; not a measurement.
{"property": "migration barrier of a dopant or an impurity", "host": "CaF2", "host_structure": "fluorite-type", "guest": "Cl", "defect": "interstitial Cl", "charge": -1, "unpaired_electrons": 0, "choice_of_charge": "A rough first look in r²SCAN tried the charges +1 and −1. This one was taken as the lowest of those over part of the gap. It needn't be the stable one at a given Fermi level.", "definition": "The highest point of the lowest path that was found on which the guest can travel without end in at least one direction, counted from the defect's lowest form (a form is a relaxed local minimum), at a fixed charge and spin. As for diffusion in equilibrium, the path needn't pass through that form, though a guest that starts there has to get out of it first. The guest may take a host atom's site while that atom stays beside it (within 3.3 Å for the lowest form, unless the path has a lower one, and about 4.7 Å on the way, or 0.3 Å more in the larger cell). It leaves out the energy to form the defect, and any trapping at others.", "method": "Plane-wave PAW DFT in our DFT code, on the host's r²SCAN lattice, with the supercell fixed and all atoms free. Forms were relaxed from many starts and joined by climbing-image elastic bands, in r²SCAN at 420 eV, in 81 sites with one mean-value k-point. The search then went on from its low forms and hops in 324 sites with the Γ point. In all it took 93 relaxations and 59 bands in r²SCAN. r²SCAN's barrier is from single points on the deciding structures, at 520 eV with one mean-value k-point. HSE06's adds to each of those the change from r²SCAN to HSE06 in the 81-site cell, where both relaxed the forms and the bands. HSE06 had no search of its own. The barrier has no spin polarisation. Single points at 420 eV, with the searches' k-points, then tested the lowest form and the highest saddle against r²SCAN's triplet and, if that lay under 2.5 eV above, against a start with opposite spins. Warnings about magnetism can come from those. A charged cell has a uniform background, and no correction, which would nearly cancel in a barrier. There is no zero-point, thermal, spin–orbit or added dispersion term.", "known_errors": "Against measured barriers of interstitials, r²SCAN missed 13 in covalent semiconductors, mostly silicon, by 0.11 eV on average (at worst 0.75 too low); 5 of H, Li and He in TiO₂, SnO₂ and In₂O₃ by 0.42 eV on average (at worst 1.15 too low); and 10 loosely measured ones, most in nitrides, by 0.43 eV on average (at worst 1.15 too low). HSE06 did about as well. None was of a halogen or in HfO₂, ZrO₂ or Al₂O₃, and a measured barrier can include trapping or be along a harder direction. The search can miss a lower form or path. A second one, with other random starts and twice the effort, moved 3 of 97 barriers by over 0.1 eV. VASP, on the same structures, came within 0.02 eV of 18 r²SCAN barriers of closed-shell defects in hosts with a gap, on average, and 0.11 at worst.", "doubts": ["Some of these results are doubtful; see the notes after them."], "migration_barrier_eV": {"r2SCAN": 0.47, "HSE06": 0.47}, "r2SCAN_barrier_is_for_travel": "in all three dimensions", "directions": {"about": "These are r²SCAN's as relaxed, and those by extent count from form A. Directions and planes are in the conventional cell, and stand for their equivalents, which together may span more dimensions than one path does. All but the lowest had a lighter search, and so are upper bounds.", "r2SCAN_barriers_by_extent_of_travel_eV": {"in all three dimensions": 0.47}}, "path": {"about": "Structures and energies here are r²SCAN's as relaxed, before the final single points, and energies count from form A. A letter stands for all of a form's copies by symmetry, and a hop may be taken either way. Up to five of the lowest forms are listed, with those on the path. Other atoms than those named may lie well off their sites.", "forms": {"A": {"r2SCAN_energy_eV": 0.0, "is": "Cl on a site of F, with a displaced F atom 2.8 Å from it. Nearest to the guest are 4 Ca at 2.51 to 2.59 Å and 7 F at 2.78 to 2.98 Å."}, "B": {"r2SCAN_energy_eV": 0.34, "is": "Cl between the sites. Nearest to the guest are 8 F at 2.61 to 2.62 Å and 6 Ca at 2.71 Å."}, "C": {"r2SCAN_energy_eV": 0.46, "is": "Cl between the sites. Nearest to the guest are 2 Ca at 2.52 Å, 6 F at 2.71 to 2.83 Å, 2 Ca at 2.84 Å and at least 2 F at 3.14 Å."}}, "hops": [{"hop": 1, "between": ["A", "A"], "largest_moves": "Cl by 2.5 Å, F by 2.4 Å and F by 2.4 Å", "r2SCAN_energies_along_it_eV": [0.0, 0.06, 0.21, 0.44, 0.46, 0.47, 0.38, 0.15, 0.03, 0.0], "is_the_highest": true}], "a_sequence_of_hops_that_repeats": [1], "at_the_highest_saddle": "Nearest to the guest are 2 Ca at 2.50 Å, 6 F at 2.70 to 2.97 Å, 1 Ca at 2.74 Å and 1 Ca at 3.09 Å."}, "r2SCAN_as_relaxed_by_sites_in_the_supercell_eV": {"81": 0.46, "324": 0.47, "81, for the larger cell's form and saddle": 0.46}, "structures": {"about": "The cells are the host's r²SCAN ones. The atoms are those within 4.5 Å of the guest, in Å from it, as r²SCAN relaxed them. The saddle needn't lie beside the lowest form.", "space_group": "Fm-3m (225)", "conventional_cell_ang": [[5.439, 0.0, 0.0], [0.0, 5.439, 0.0], [0.0, 0.0, 5.439]], "supercell_ang": [[0.0, 0.0, 16.316], [16.316, 0.0, 0.0], [0.0, 16.316, 0.0]], "lowest_form": ["Cl 0.00 0.00 0.00", "Ca -1.44 -1.45 -1.45", "Ca 1.63 1.62 -1.18", "Ca -1.17 1.63 1.63", "Ca 1.63 -1.19 1.62", "F 1.60 1.60 1.60", "F 0.02 0.01 -2.78", "F 0.03 -2.79 0.03", "F -2.79 0.01 0.01", "F 0.08 2.98 0.08", "F 0.08 0.07 2.98", "F 2.98 0.07 0.08", "F -2.68 0.06 -2.69", "F 0.07 -2.69 -2.68", "F -2.68 -2.69 0.06", "F -2.61 2.80 0.16", "F 0.16 2.80 -2.61", "F -2.61 0.15 2.81", "F 2.81 0.15 -2.61", "F 0.16 -2.61 2.81", "F 2.81 -2.61 0.16", "F 2.98 0.02 2.98", "F 2.98 2.98 0.03", "F 0.04 2.98 2.98", "Ca -3.97 1.45 -1.24", "Ca -1.23 1.45 -3.97", "Ca -3.97 -1.24 1.45", "Ca 1.45 -1.24 -3.97", "Ca -1.23 -3.97 1.45", "Ca 1.45 -3.97 -1.24"], "highest_saddle": ["Cl 0.00 0.00 0.00", "Ca 2.24 -0.02 -1.10", "Ca -1.04 -0.42 2.23", "F -2.30 1.25 0.64", "Ca -0.68 2.51 -0.87", "F -0.23 -2.42 1.41", "F 0.69 -1.67 -2.18", "F 0.67 1.09 -2.53", "F 1.68 2.24 -0.55", "F -2.45 -1.54 0.64", "Ca -0.80 -2.89 -0.71", "F -2.12 1.16 -2.17", "F 0.50 1.15 3.08", "F -2.13 -1.58 -2.13", "F 3.07 -1.61 0.46", "Ca -3.50 -0.16 -0.77", "Ca -0.77 -0.26 -3.52", "Ca 1.95 2.50 1.76", "F 3.48 1.05 0.56", "F 0.54 -1.53 3.54", "Ca 1.85 -2.99 1.94", "F 0.46 3.94 0.64", "F -2.26 1.11 3.39", "F 3.42 -1.57 -2.28", "F 3.52 1.24 -2.38"]}, "notes_on_the_results": {"doubts": ["In r²SCAN a form with the displaced host atom further from the guest, or the host further rearranged, lies up to 0.5 eV below the lowest compact form. It isn't the zero here, so the barrier may be too low by that much, or the defect may break up before it travels.", "The lowest form's or the saddle's largest moves, in the smaller cell and then in HSE06, add up to over 0.8 Å, so HSE06's value is less sure."]}, "warnings_in_any_run_including_those_set_aside": {"cutoff_below_recommended": "The cutoff of 420 eV is below the recommended 500 eV.", "neb_end_point": "The last end point is at least 0.332 eV higher than another geometry on the same side of the energy maximum, so the barrier from this end point is underestimated."}, "run_times": ["a first look at one charge, with several r²SCAN relaxations side by side, in our DFT code (82 atoms): 108 s on 16 vCPUs (AMD EPYC).", "a stretch of the search, which is many r²SCAN relaxations and elastic bands, in our DFT code, 3 runs (82 to 325 atoms): 556 to 6,655 s each on 16 vCPUs (AMD EPYC).", "r²SCAN single point, in our DFT code, 2 runs (82 atoms): 21 s each on 16 vCPUs (AMD EPYC).", "r²SCAN single point, at the higher cutoff and on the finer mesh, in our DFT code, 3 runs (325 atoms): 168 to 181 s each on 16 vCPUs (AMD EPYC).", "relaxations in r²SCAN and then in HSE06, in our DFT code (82 atoms): 65 s on 16 vCPUs (AMD EPYC).", "elastic bands in r²SCAN and then in HSE06, with their ends' relaxations, in our DFT code, 2 runs (82 atoms): 383 to 482 s each on 16 vCPUs (AMD EPYC).", "HSE06 single point, in our DFT code (82 atoms): 58 s on 16 vCPUs (AMD EPYC).", "r²SCAN single points that test a closed shell against spin-polarised states, in our DFT code, 3 runs (82 to 325 atoms): 52 to 499 s each on 16 vCPUs (AMD EPYC)."]}